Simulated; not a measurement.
{"formula": "Zr4PtAu", "space_group": "P4/mcc", "property": "Bader charges", "method": {"name": "r²SCAN, with Bader's analysis of the density", "program": "our DFT code", "known_error": "In our tests on over 100 crystals, our DFT code's and VASP's mean charges of an element differed by 0.01 e in the median, and by about 0.3 e at most, in perchlorates, where our DFT code's match a calculation with all the electrons."}, "notes": ["A Bader charge is not an oxidation state: in a salt it's usually smaller, and in an alloy it also counts how the atoms share the space.", "Our own script averages the atoms' charges, and gives any maximum of the density on a bond between two like atoms of a non-metal or metalloid to those atoms.", "Electrons between the atoms, as in an electride, count as an atom's unless the density has a maximum there.", "The values leave out spin–orbit coupling."], "structure": {"cell": {"a": 6.727, "c": 5.507}, "sites": [["Zr", "8m", 0.1527, 0.3384, 0], ["Pt", "2a", 0, 0, 0.25], ["Au", "2c", 0.5, 0.5, 0.25]], "relaxed_in": "r²SCAN", "starting_structure": "a calculated one from the Alexandria database"}, "values": {"mean_charges_e": {"Zr": 0.92, "Pt": -1.98, "Au": -1.72}, "mean_basin_volumes_Å3": {"Zr": 18.7, "Pt": 24.6, "Au": 25.0}}, "ground_state": {"method": "r²SCAN", "program": "our DFT code", "energy_above_hull_meV_per_atom": 40, "magnetic_order": "none"}, "run_times": {"this_property": ["Our DFT code, r²SCAN single point with Bader charges (12 atoms, 360 k-points): 39 s on 4 vCPUs (AMD EPYC)."]}}